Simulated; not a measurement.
{"material": "BaTiO₃/NaTaO₃ on NaTaO₃(001)", "family": "junctions of perovskite oxides", "design": {"substrate": "NaTaO3", "face": "001", "first": "BaTiO3", "second": "NaTaO3"}, "junction": "BaTiO₃/NaTaO₃ on NaTaO₃(001)", "structure": "perovskite", "substrate": "NaTaO₃", "face": "(001)", "method": {"program": "dft", "version": "0.2.0 for most permittivities and relaxations of superlattices", "settings": "PAW at 520 eV. Each layer is relaxed in r²SCAN as a strained bulk crystal. Its band edges are those of a dielectric-dependent hybrid, which is PBE0 with its share of exact exchange set once to the inverse of the layer's electronic permittivity in r²SCAN. r²SCAN adds the shifts from a finer k-mesh and from spin–orbit coupling. The potentials at the atoms of an r²SCAN superlattice line up the two layers, whose middles are held while the interfaces relax, and the barriers are the mean of its two interfaces'."}, "check_against_measurements": {"summary": "The barrier for holes was compared with five measured junctions (Schafranek et al., 2011; Treske et al., 2015; Baniecki et al., 2017; Kim et al., 2019; Hoffmann et al., 2026), which are too few for a verdict. Two of the five are photoemission values that their authors think 0.3 and 0.4 eV too small, and two more junctions were left out since laboratories disagree. Its mean error was 0.58 eV in a value, more than the measured values' mean size of 0.34 eV, and 0.43 eV in a change between two junctions, which beats predicting no change (0.73 eV) only through one of the five. Two barriers calculated as 1.1 eV were measured as 0.16 and 0.30 eV, and one calculated as −0.54 eV as 0.15 eV. HSE06, which hadn't been chosen beforehand, did better on the same five, with 0.37 eV in a value and 0.16 eV in a change. The barrier for electrons did worse than predicting no change, with a mean error of 1.2 eV on six junctions, whose values were derived from valence offsets and gaps, or from tunnelling fits that their authors call underestimates (Kim et al., 2017 and 2019; Cho et al., 2021). Alloys and the gaps are unchecked.", "properties": {"barrier for holes": {"bar": "missed, with too few cases, an error in a change of 0.43 eV, against a bar of 0.35 and 0.73 for predicting no change, and an error in a value of 0.58 eV, against a bar of 0.17", "least_change_taken_as_resolved": "0.75 eV"}}, "failed": {"barrier for electrons": "an error in a change of 0.83 eV, against a bar of 0.13 and 0.27 for predicting no change"}}, "warnings": "An alloy is one small ordered cell, the interfaces are undoped, and the atoms don't vibrate. Whether a layer could be grown, or would relax its strain, separate or take another structure, is untested. Each bulk layer keeps a centre of inversion, so a ferroelectric is calculated unpolarised. The superlattice's free planes can polarise. In five junctions with a titanate, barring their moves in the plane changed the r²SCAN line-up by up to 0.05 eV. Relaxed in the DFT code's r²SCAN, eleven alloys' lattice constants lay from 0.1% below to 0.8% above the interpolated ones, so an alloy's strains can be out by that much. Two B cations in equal amounts are in rock-salt order, whose gap may be far from a random alloy's. The layers share an AO plane at one interface and a BO₂ plane at the other, and the barriers are the mean of the two. Those planes leave no charge even where the cations' valences differ, so any electron gas is left out.", "definitions": "The barrier for electrons is the second layer's conduction edge less the first's, and that for holes is the first's valence edge less the second's. Of the four methods, the last is the result, and the only one that the check against measurements speaks of. The substrate only sets the lattice in the plane. Strain is positive under tension, against a lattice that in an alloy is interpolated linearly between calculated ones.", "barriers_from_the_first_layer_into_the_second_eV": {"r²SCAN": {"electrons": 0.55, "holes": 0.5}, "HSE06": {"electrons": 0.493, "holes": 0.467}, "dielectric-dependent hybrid": {"electrons": 0.653, "holes": 0.723}, "that hybrid with spin–orbit coupling": {"electrons": 0.552, "holes": 0.729}}, "calculated_alignment": "straddling (type I)", "layers": [{"material": "BaTiO₃", "is_an_ordered_model_of_an_alloy": false, "strains_along_the_cell_vectors_in_the_plane_percent": [-2.81, -2.81], "principal_strains_in_the_plane_percent": [-2.81, -2.81], "strain_along_the_growth_percent": 2.2, "mean_bonds_A": {"Ti–O": 1.974}, "mean_B_O_B_angles_degrees": {"in the plane": 180.0, "across the plane": 180.0}, "electronic_permittivity_r2scan": 5.99, "share_of_exact_exchange": 0.167, "orbitals_of_the_edges_r2scan": {"valence": {"O 2p": 1.0}, "conduction": {"Ti 3d": 1.0}}, "gap_eV": {"r²SCAN": 2.149, "HSE06": 3.221, "dielectric-dependent hybrid": 3.21, "that hybrid with spin–orbit coupling": 3.199}, "structure_before_relaxing_A": {"symbols": ["O", "O", "O", "O", "O", "O", "O", "O", "O", "O", "O", "O", "Ti", "Ti", "Ti", "Ti", "Ba", "Ba", "Ba", "Ba"], "cell": [[5.49, 0.0, 0.0], [0.0, 5.49, 0.0], [0.0, 0.0, 8.126015]], "positions": [[1.23525, 1.50975, -0.203173], [3.98025, 1.23525, 0.203173], [1.50975, 4.25475, -0.203173], [4.25475, 3.98025, 0.203173], [0.274469, 0.0, 2.031504], [2.470531, 2.745, 2.031504], [1.23525, 1.50975, 4.26618], [3.98025, 1.23525, 3.859834], [1.50975, 4.25475, 4.26618], [4.25475, 3.98025, 3.859834], [-0.274469, 0.0, 6.094511], [3.019469, 2.745, 6.094511], [0.0, 0.0, 0.0], [2.745, 2.745, 0.0], [0.0, 0.0, 4.063007], [2.745, 2.745, 4.063007], [2.745, 0.0, 2.031504], [0.0, 2.745, 2.031504], [2.745, 0.0, 6.094511], [0.0, 2.745, 6.094511]]}, "structure_after_relaxing_A": {"symbols": ["O", "O", "O", "O", "O", "O", "O", "O", "O", "O", "O", "O", "Ti", "Ti", "Ti", "Ti", "Ba", "Ba", "Ba", "Ba"], "cell": [[5.49, 0.0, 0.0], [0.0, 5.49, 0.0], [0.0, 0.0, 8.163903]], "positions": [[1.372457, 1.372545, 8.163905], [4.117457, 1.372455, -2e-06], [1.372543, 4.117545, 8.163905], [4.117543, 4.117455, -2e-06], [-3.3e-05, 1e-06, 2.040976], [2.745033, 2.745001, 2.040976], [1.372457, 1.372545, 4.08195], [4.117457, 1.372455, 4.081953], [1.372543, 4.117545, 4.08195], [4.117543, 4.117455, 4.081953], [5.490033, -1e-06, 6.122927], [2.744967, 2.744999, 6.122927], [0.0, 0.0, 0.0], [2.745, 2.745, 0.0], [0.0, 0.0, 4.081951], [2.745, 2.745, 4.081951], [2.744985, 6e-06, 2.040976], [1.5e-05, 2.745006, 2.040976], [2.745015, -6e-06, 6.122927], [-1.5e-05, 2.744994, 6.122927]]}}, {"material": "NaTaO₃", "is_an_ordered_model_of_an_alloy": false, "strains_along_the_cell_vectors_in_the_plane_percent": [0.0, 0.0], "principal_strains_in_the_plane_percent": [0.0, 0.0], "strain_along_the_growth_percent": 0.16, "mean_bonds_A": {"Ta–O": 1.981}, "mean_B_O_B_angles_degrees": {"in the plane": 156.8, "across the plane": 158.1}, "electronic_permittivity_r2scan": 4.75, "share_of_exact_exchange": 0.211, "orbitals_of_the_edges_r2scan": {"valence": {"O 2p": 0.992, "Ta 5d": 0.005}, "conduction": {"O 2p": 0.016, "Ta 5d": 0.984}}, "gap_eV": {"r²SCAN": 3.199, "HSE06": 4.18, "dielectric-dependent hybrid": 4.585, "that hybrid with spin–orbit coupling": 4.481}, "structure_before_relaxing_A": {"symbols": ["O", "O", "O", "O", "O", "O", "O", "O", "O", "O", "O", "O", "Ta", "Ta", "Ta", "Ta", "Na", "Na", "Na", "Na"], "cell": [[5.49, 0.0, 0.0], [0.0, 5.49, 0.0], [0.0, 0.0, 7.765]], "positions": [[1.23525, 1.50975, -0.194101], [3.98025, 1.23525, 0.194101], [1.50975, 4.25475, -0.194101], [4.25475, 3.98025, 0.194101], [0.274534, 0.0, 1.94125], [2.470466, 2.745, 1.94125], [1.23525, 1.50975, 4.076601], [3.98025, 1.23525, 3.688399], [1.50975, 4.25475, 4.076601], [4.25475, 3.98025, 3.688399], [-0.274534, 0.0, 5.82375], [3.019534, 2.745, 5.82375], [0.0, 0.0, 0.0], [2.745, 2.745, 0.0], [0.0, 0.0, 3.8825], [2.745, 2.745, 3.8825], [2.745, 0.0, 1.94125], [0.0, 2.745, 1.94125], [2.745, 0.0, 5.82375], [0.0, 2.745, 5.82375]]}, "structure_after_relaxing_A": {"symbols": ["O", "O", "O", "O", "O", "O", "O", "O", "O", "O", "O", "O", "Ta", "Ta", "Ta", "Ta", "Na", "Na", "Na", "Na"], "cell": [[5.49, 0.0, 0.0], [0.0, 5.49, 0.0], [0.0, 0.0, 7.777062]], "positions": [[1.161782, 1.581372, 7.510823], [3.906782, 1.163628, 0.266239], [1.583218, 4.326372, 7.510823], [4.328218, 3.908628, 0.266239], [0.368506, 0.07381, 1.944266], [2.376494, 2.81881, 1.944266], [1.161782, 1.581372, 4.15477], [3.906782, 1.163628, 3.622292], [1.583218, 4.326372, 4.15477], [4.328218, 3.908628, 3.622292], [5.121494, -0.07381, 5.832797], [3.113506, 2.67119, 5.832797], [0.0, 0.0, 0.0], [2.745, 2.745, 0.0], [0.0, 0.0, 3.888531], [2.745, 2.745, 3.888531], [2.760424, -0.127919, 1.944266], [-0.015424, 2.617081, 1.944266], [2.729576, 0.127919, 5.832797], [0.015424, 2.872919, 5.832797]]}}], "superlattice": {"thicknesses_A": {"BaTiO₃": 22.5, "NaTaO₃": 25.3}, "atoms_held": [1, 3, 6, 8, 11, 14, 17, 20, 23, 26, 29, 31, 34, 36, 39, 42, 45, 48, 51, 53, 56, 59, 63, 66, 70, 73, 76, 79, 82, 85, 89, 92, 95, 98, 102, 105, 108, 111, 115, 118], "structure_before_relaxing_A": {"symbols": ["O", "O", "O", "O", "O", "O", "O", "O", "O", "O", "O", "O", "O", "O", "O", "O", "O", "O", "O", "O", "O", "O", "O", "O", "O", "O", "O", "O", "O", "O", "O", "O", "O", "Ti", "Ti", "Ti", "Ti", "Ti", "Ti", "Ti", "Ti", "Ti", "Ti", "Ti", "Ba", "Ba", "Ba", "Ba", "Ba", "Ba", "Ba", "Ba", "Ba", "Ba", "Ba", "O", "O", "O", "O", "O", "O", "O", "O", "O", "O", "O", "O", "O", "O", "O", "O", "O", "O", "O", "O", "O", "O", "O", "O", "O", "O", "O", "O", "O", "O", "O", "O", "O", "O", "O", "O", "O", "O", "O", "Ta", "Ta", "Ta", "Ta", "Ta", "Ta", "Ta", "Ta", "Ta", "Ta", "Ta", "Ta", "Ta", "Na", "Na", "Na", "Na", "Na", "Na", "Na", "Na", "Na", "Na", "Na", "Na", "Na"], "cell": [[5.49, 0.0, 0.0], [0.0, 5.49, 0.0], [0.0, 0.0, 47.726185]], "positions": [[1.372457, 1.372545, 2e-06], [1.372457, 1.372545, 8.163905], [1.372457, 1.372545, 16.327808], [4.117457, 1.372455, 8.163901], [4.117457, 1.372455, 16.327804], [1.372543, 4.117545, 2e-06], [1.372543, 4.117545, 8.163905], [1.372543, 4.117545, 16.327808], [4.117543, 4.117455, 8.163901], [4.117543, 4.117455, 16.327804], [5.489967, 1e-06, 2.040976], [5.489967, 1e-06, 10.204879], [5.489967, 1e-06, 18.368782], [2.745033, 2.745001, 2.040976], [2.745033, 2.745001, 10.204879], [2.745033, 2.745001, 18.368782], [1.372457, 1.372545, 4.08195], [1.372457, 1.372545, 12.245853], [1.372457, 1.372545, 20.409756], [4.117457, 1.372455, 4.081953], [4.117457, 1.372455, 12.245856], [4.117457, 1.372455, 20.409759], [1.372543, 4.117545, 4.08195], [1.372543, 4.117545, 12.245853], [1.372543, 4.117545, 20.409756], [4.117543, 4.117455, 4.081953], [4.117543, 4.117455, 12.245856], [4.117543, 4.117455, 20.409759], [3.3e-05, 5.489999, 6.122927], [3.3e-05, 5.489999, 14.28683], [2.744967, 2.744999, 6.122927], [2.744967, 2.744999, 14.28683], [2.744967, 2.744999, 22.450733], [0.0, 0.0, 0.0], [0.0, 0.0, 8.163903], [0.0, 0.0, 16.327806], [2.745, 2.745, 8.163903], [2.745, 2.745, 16.327806], [0.0, 0.0, 4.081951], [0.0, 0.0, 12.245854], [0.0, 0.0, 20.409757], [2.745, 2.745, 4.081951], [2.745, 2.745, 12.245854], [2.745, 2.745, 20.409757], [2.744985, 6e-06, 2.040976], [2.744985, 6e-06, 10.204879], [2.744985, 6e-06, 18.368782], [1.5e-05, 2.745006, 2.040976], [1.5e-05, 2.745006, 10.204879], [1.5e-05, 2.745006, 18.368782], [2.745015, 5.489994, 6.122927], [2.745015, 5.489994, 14.28683], [5.489985, 2.744994, 6.122927], [5.489985, 2.744994, 14.28683], [5.489985, 2.744994, 22.450733], [1.161782, 1.581372, 24.12876], [1.161782, 1.581372, 31.905822], [1.161782, 1.581372, 39.682884], [3.906782, 1.163628, 24.661238], [3.906782, 1.163628, 32.4383], [3.906782, 1.163628, 40.215362], [3.906782, 1.163628, 0.266239], [1.583218, 4.326372, 24.12876], [1.583218, 4.326372, 31.905822], [1.583218, 4.326372, 39.682884], [4.328218, 3.908628, 24.661238], [4.328218, 3.908628, 32.4383], [4.328218, 3.908628, 40.215362], [4.328218, 3.908628, 0.266239], [0.368506, 0.07381, 26.339265], [0.368506, 0.07381, 34.116327], [0.368506, 0.07381, 41.893389], [2.376494, 2.81881, 26.339265], [2.376494, 2.81881, 34.116327], [2.376494, 2.81881, 41.893389], [1.161782, 1.581372, 28.549769], [1.161782, 1.581372, 36.326831], [1.161782, 1.581372, 44.103893], [3.906782, 1.163628, 28.017291], [3.906782, 1.163628, 35.794353], [3.906782, 1.163628, 43.571415], [1.583218, 4.326372, 28.549769], [1.583218, 4.326372, 36.326831], [1.583218, 4.326372, 44.103893], [4.328218, 3.908628, 28.017291], [4.328218, 3.908628, 35.794353], [4.328218, 3.908628, 43.571415], [5.121494, 5.41619, 22.450734], [5.121494, 5.41619, 30.227796], [5.121494, 5.41619, 38.004858], [5.121494, 5.41619, 45.78192], [3.113506, 2.67119, 30.227796], [3.113506, 2.67119, 38.004858], [3.113506, 2.67119, 45.78192], [0.0, 0.0, 24.394999], [0.0, 0.0, 32.172061], [0.0, 0.0, 39.949123], [2.745, 2.745, 24.394999], [2.745, 2.745, 32.172061], [2.745, 2.745, 39.949123], [2.745, 2.745, -0.0], [0.0, 0.0, 28.28353], [0.0, 0.0, 36.060592], [0.0, 0.0, 43.837654], [2.745, 2.745, 28.28353], [2.745, 2.745, 36.060592], [2.745, 2.745, 43.837654], [2.760424, 5.362081, 26.339265], [2.760424, 5.362081, 34.116327], [2.760424, 5.362081, 41.893389], [5.474576, 2.617081, 26.339265], [5.474576, 2.617081, 34.116327], [5.474576, 2.617081, 41.893389], [2.729576, 0.127919, 22.450734], [2.729576, 0.127919, 30.227796], [2.729576, 0.127919, 38.004858], [2.729576, 0.127919, 45.78192], [0.015424, 2.872919, 30.227796], [0.015424, 2.872919, 38.004858], [0.015424, 2.872919, 45.78192]]}, "structure_after_relaxing_A": {"symbols": ["O", "O", "O", "O", "O", "O", "O", "O", "O", "O", "O", "O", "O", "O", "O", "O", "O", "O", "O", "O", "O", "O", "O", "O", "O", "O", "O", "O", "O", "O", "O", "O", "O", "Ti", "Ti", "Ti", "Ti", "Ti", "Ti", "Ti", "Ti", "Ti", "Ti", "Ti", "Ba", "Ba", "Ba", "Ba", "Ba", "Ba", "Ba", "Ba", "Ba", "Ba", "Ba", "O", "O", "O", "O", "O", "O", "O", "O", "O", "O", "O", "O", "O", "O", "O", "O", "O", "O", "O", "O", "O", "O", "O", "O", "O", "O", "O", "O", "O", "O", "O", "O", "O", "O", "O", "O", "O", "O", "O", "Ta", "Ta", "Ta", "Ta", "Ta", "Ta", "Ta", "Ta", "Ta", "Ta", "Ta", "Ta", "Ta", "Na", "Na", "Na", "Na", "Na", "Na", "Na", "Na", "Na", "Na", "Na", "Na", "Na"], "cell": [[5.49, 0.0, 0.0], [0.0, 5.49, 0.0], [0.0, 0.0, 47.726185]], "positions": [[1.370243, 1.343682, -0.106371], [1.372457, 1.372545, 8.163905], [1.370118, 1.371899, 16.31395], [4.117457, 1.372455, 8.163901], [4.11979, 1.371633, 16.319796], [1.368305, 4.123527, -0.107939], [1.372543, 4.117545, 8.163905], [1.371512, 4.121361, 16.310928], [4.117543, 4.117455, 8.163901], [4.120138, 4.119872, 16.317869], [5.532299, -0.005917, 2.148152], [5.489967, 1e-06, 10.204879], [5.496638, -0.006122, 18.365672], [2.691205, 2.737508, 1.987164], [2.745033, 2.745001, 10.204879], [2.729727, 2.747571, 18.336881], [1.382218, 1.37555, 4.117168], [1.372457, 1.372545, 12.245853], [1.363331, 1.349981, 20.395038], [4.111251, 1.375797, 4.087616], [4.117457, 1.372455, 12.245856], [4.108933, 1.373825, 20.338036], [1.382266, 4.105162, 4.116956], [1.372543, 4.117545, 12.245853], [1.358524, 4.108911, 20.411416], [4.111194, 4.104956, 4.087437], [4.117543, 4.117455, 12.245856], [4.08801, 4.111081, 20.364377], [-0.003894, 5.48799, 6.185363], [3.3e-05, 5.489999, 14.28683], [2.75016, 2.742667, 6.117554], [2.744967, 2.744999, 14.28683], [2.812039, 2.671453, 22.413901], [-0.049418, -0.00108, -0.157854], [0.0, 0.0, 8.163903], [0.000322, 0.000368, 16.291368], [2.745, 2.745, 8.163903], [2.743248, 2.746046, 16.322651], [-0.001408, -0.003286, 4.028488], [0.0, 0.0, 12.245854], [0.021476, 0.02719, 20.343957], [2.734233, 2.741624, 4.174607], [2.745, 2.745, 12.245854], [2.779283, 2.764725, 20.379022], [2.741254, -0.00524, 2.073373], [2.744985, 6e-06, 10.204879], [2.747385, 0.003682, 18.361639], [-0.008122, 2.739887, 2.076373], [1.5e-05, 2.745006, 10.204879], [0.003112, 2.749752, 18.340308], [2.745071, 5.487974, 6.139313], [2.745015, 5.489994, 14.28683], [5.487786, 2.743086, 6.13944], [5.489985, 2.744994, 14.28683], [5.505951, 2.764255, 22.279414], [1.147512, 1.617374, 24.376318], [1.161782, 1.581372, 31.905822], [1.160415, 1.588386, 39.669215], [3.927571, 1.182761, 24.564896], [3.906782, 1.163628, 32.4383], [3.906985, 1.167924, 40.212077], [4.144695, 1.348883, 0.115834], [1.634917, 4.374608, 24.176544], [1.583218, 4.326372, 31.905822], [1.586239, 4.333578, 39.669858], [4.36267, 3.894033, 24.554518], [4.328218, 3.908628, 32.4383], [4.331047, 3.913504, 40.212271], [4.14444, 4.120079, 0.115087], [0.301157, -0.018701, 26.351767], [0.368506, 0.07381, 34.116327], [0.378021, 0.095718, 41.871144], [2.473797, 2.876166, 26.349781], [2.376494, 2.81881, 34.116327], [2.373218, 2.838197, 41.871911], [1.163948, 1.579779, 28.503456], [1.161782, 1.581372, 36.326831], [1.127333, 1.634316, 44.050911], [3.892619, 1.134456, 28.028299], [3.906782, 1.163628, 35.794353], [3.90318, 1.17772, 43.566415], [1.602124, 4.327242, 28.564696], [1.583218, 4.326372, 36.326831], [1.621436, 4.37996, 44.047077], [4.371898, 3.864393, 28.096047], [4.328218, 3.908628, 35.794353], [4.337845, 3.923396, 43.566689], [5.35092, 5.51533, 22.422791], [5.129172, 5.43035, 30.237689], [5.121494, 5.41619, 38.004858], [5.213658, 5.463115, 45.751179], [3.108668, 2.647189, 30.238802], [3.113506, 2.67119, 38.004858], [3.032071, 2.716038, 45.750443], [0.027575, -0.009072, 24.378749], [0.0, 0.0, 32.172061], [0.002468, -0.008055, 39.931266], [2.747113, 2.74268, 24.394613], [2.745, 2.745, 32.172061], [2.743691, 2.736792, 39.935384], [2.738329, 2.742781, -0.035433], [-0.013303, 0.013666, 28.287854], [0.0, 0.0, 36.060592], [0.022111, -0.038218, 43.792224], [2.756797, 2.772257, 28.298219], [2.745, 2.745, 36.060592], [2.722121, 2.706757, 43.803298], [2.729117, 5.406495, 26.319505], [2.760424, 5.362081, 34.116327], [2.773214, 5.337591, 41.883685], [5.511496, 2.662622, 26.367978], [5.474576, 2.617081, 34.116327], [5.463747, 2.593058, 41.882901], [2.782282, 0.026453, 22.142205], [2.729974, 0.142468, 30.231462], [2.729576, 0.127919, 38.004858], [2.748416, 0.027037, 45.828607], [0.018558, 2.8756, 30.218285], [0.015424, 2.872919, 38.004858], [-0.029137, 2.771199, 45.829323]]}}, "run_times": ["r²SCAN relaxation of a strained layer in the DFT code, 4 runs (20 atoms): 32 to 94 s each on 16 vCPUs (Intel Xeon).", "r²SCAN bands and permittivity of a strained layer in the DFT code, 2 runs (20 atoms): 55 to 83 s each on 16 vCPUs (AMD EPYC, Intel Xeon).", "r²SCAN, HSE06, dielectric-dependent hybrid and spin–orbit levels of a strained layer in the DFT code, 2 runs (20 atoms): 72 to 99 s each on 16 vCPUs (AMD EPYC, Intel Xeon).", "r²SCAN relaxation of the superlattice (120 atoms): 701 s on 16 vCPUs (Intel Xeon)."]}